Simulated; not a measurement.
{"step": "PF2O* → PF2* + O*", "face": "Rh(211)", "about": "Part of a network of reactions for the thermal atomic layer deposition of Rh on itself. The slab was cut from the crystal at rev-vdW-DF2's lattice (a = 3.811 Å), and is 8.4 Å thick, with its lowest 50% of atoms held. It has (111) terraces three atoms wide, between (100) steps. In rev-vdW-DF2's tests of this slab with Cl, CO and an adatom, a finer k-mesh than the energies' moved an energy of adsorption by up to 0.02 eV (1.3%), a wider cell (where the site was the same) by 0.006 eV (0.4%), and more held layers by 0.03 eV (1.7%), where the percentages are of those energies' mean size. The clean slab has no moment in rev-vdW-DF2, but r²SCAN+rVV10 has a magnetic state that is 2 meV an atom lower, which isn't used.", "method": "Plane-wave PAW DFT in our DFT code. rev-vdW-DF2 made the structures and vibrations, from starts that learned potentials proposed, and r²SCAN+rVV10, optB88-vdW and RPBE are single points on those structures. optB88-vdW is close kin to rev-vdW-DF2, so their agreement shows little, and RPBE has no dispersion, so it binds large fragments too weakly. A star marks what is adsorbed. Each fragment is alone in its cell on a clean face, where a film that grows is crowded and rough. Energies are electronic, with no zero-point energy unless they say so. The slab is Rh72, with its lowest 36 atoms held, in a cell of 1.07 nm² by 25 Å, with a dipole correction. Its k-mesh is 2×2 shifted for structures and 3×3 for energies, which are extrapolated from a Gaussian smearing of 0.2 eV. Each energy had a search for lower electronic states. rev-vdW-DF2's also tested for a magnet, and the other methods have spin only where it found one. Wavenumbers are with the slab held still, so by the reduced mass the stretch of a bond to one of its atoms is too low, by up to about half where that atom is much the lighter. Reactants and products are each at their lowest found, and apart, from runs that aren't among those timed here. Atoms count as bonded within 1.22 times the sum of their covalent radii plus 0.1 Å, and hollows of different stacking aren't told apart.", "search": "The learned potential PET-MAD began 18 scans and 40 guesses with the bonds half made, and refined the lowest, which it also tried at 24 other places. Another learned potential climbed from 32 copies of the lowest tops. DFT tried 2 of the lowest paths, and a lower one may exist. Moves between sites and conformers are taken to be faster than the step. One calculator jumped between all these structures, which is the likely cause of any warning on its trajectory's energy.", "known_errors": ["Against 15 barriers of small molecules on Ru, Rh, Ir and NiAl, derived from measurements (three are those of functionals that match molecular beams, one of them RPBE), the mean absolute error was 0.41 eV (46% of the mean size) in rev-vdW-DF2, 0.50 (55%) in r²SCAN+rVV10, 0.35 (39%) in optB88-vdW and 0.16 (18%) in RPBE. On average rev-vdW-DF2 put the 7 from the gas 0.56 eV (77%) too low, the 5 splittings on the surface 0.29 eV (31%) too low and the 3 recombinations 0.28 eV (22%) too high. In rev-vdW-DF2, 29 differences between them of over 0.2 eV (0.87 on average) were 58% off, and 86% had the right sign. So rev-vdW-DF2 missed our pass mark (0.2 eV and 25%, with differences under 50% off and 85% right in sign). RPBE met it. Trends between faces are barely tested. No measured case had a halogen, a precursor or a large ligand, or was on Mo or a silicide.", "A random 162 steps were searched again on PET-MAD alone, about three times as hard and from another seed. In rev-vdW-DF2 its top was over 0.1 eV lower (about 14% of a typical barrier) in 24, and that much higher in 11. Only 10 of the lower ones were converged saddles that lead to the products, and those were at most 0.5 eV lower.", "As a test of the program alone, VASP made r²SCAN+rVV10 single points on the same structures for 1099 steps of smaller fragments without spin. Its barriers differed from our DFT code's by a mean 0.004 eV (0.6% of their mean size), and by at most 0.03."], "outcome": "The top is a saddle that was converged on DFT's forces, with a negative curvature along its mode. DFT relaxations from its two sides gave the structures before and after it. Those could stop at 0.05 eV/Å, so either may be a shelf and no true minimum.", "top_above_the_reactants_eV": {"rev-vdW-DF2": 0.87, "r²SCAN+rVV10": 0.95, "optB88-vdW": 0.95, "RPBE": 0.96, "range": "0.09 eV, 10% of their mean size (0.08 eV without RPBE)"}, "reaction_energy_eV": {"rev-vdW-DF2": 0.32, "r²SCAN+rVV10": 0.5, "optB88-vdW": 0.35, "RPBE": 0.03, "range": "0.47 eV, 157% of their mean size (0.18 eV without RPBE)", "signs": "too near zero to tell"}, "rates": {"about": "By transition-state theory, at kT/h over the highest in free energy of the top and the two sides, with no tunnelling, diffusion or count of equivalent paths. Where two fragments meet, a constant is per site, and is to be multiplied by both coverages. The adsorbate's atoms vibrate harmonically on a rigid slab, with imaginary modes and those under 50 cm⁻¹ raised to that, which understates the entropy of what is loosely bound.", "°C": [200, 300, 400], "forward": {"rev-vdW-DF2_zero_point_change_to_the_top_eV": -0.04, "rev-vdW-DF2_prefactor_over_the_top_at_300_°C_per_s": "4.4e+12", "log10_rate_constant_per_s": {"rev-vdW-DF2": [3.8, 5.4, 6.5], "r²SCAN+rVV10": [2.9, 4.6, 5.9], "optB88-vdW": [2.9, 4.6, 5.8], "RPBE": [2.8, 4.6, 5.8], "range": [1.0, 0.8, 0.7], "range_without_RPBE": [0.9, 0.8, 0.7]}}, "backward": {"rev-vdW-DF2_zero_point_change_to_the_top_eV": -0.01, "rev-vdW-DF2_prefactor_over_the_top_at_300_°C_per_s": "2.1e+12", "log10_rate_constant_per_s": {"rev-vdW-DF2": [6.6, 7.6, 8.3], "r²SCAN+rVV10": [7.7, 8.5, 9.1], "optB88-vdW": [6.0, 7.1, 7.9], "RPBE": [2.6, 4.3, 5.5], "range": [5.1, 4.2, 3.6], "range_without_RPBE": [1.7, 1.4, 1.2]}}}, "in_rev-vdW-DF2": {"apart": {"PF2O*": "O to 2 Rh; P to 1 Rh", "PF2*": "P to 2 Rh", "O*": "O to 2 Rh"}, "along_the_path": {"before": {"eV_against_the_top_on_the_structures_mesh": -0.86, "parting_O1–P2_Å": 1.59, "bonded": "O to 2 Rh; P to 1 Rh"}, "top": {"eV_against_the_top_on_the_structures_mesh": 0.0, "parting_O1–P2_Å": 2.55, "bonded": "O to 2 Rh; P to 3 Rh"}, "after": {"eV_against_the_top_on_the_structures_mesh": 0.0, "parting_O1–P2_Å": 2.79, "bonded": "O to 2 Rh; P to 3 Rh"}}, "at_the_top": {"bonds_to_the_slab_Å": {"O1–Rh(s)": [1.9, 1.9], "P2–Rh(s)": [2.19, 2.43, 2.44]}, "own_bonds_Å": {"P2–F3": 1.61, "P2–F4": 1.61}, "bader_charge_e": -0.63, "bader_charges_e": {"O1": -0.74, "P2": 1.69, "F3": -0.79, "F4": -0.79}, "work_function_eV": {"clean": 5.15, "with_it": 5.58}, "d_band_centre_of_the_bonded_atoms_when_clean_eV": -1.76, "largest_move_of_a_slab_atom_Å": 0.15, "wavenumbers_cm-1": "87i 58 127 151 170 212 294 415 448 513 723 758", "structure_Å": "O1 0.00 0.00 1.29; P2 1.57 1.92 0.68; F3 2.45 1.17 1.80; F4 0.66 2.63 1.79; Rh(s) -1.35 0.60 0.11; Rh(s) 0.86 -1.21 0.11; Rh(s) 0.15 2.32 -1.26; Rh(s) 2.24 0.61 -1.26; Rh(s) 2.66 3.26 -0.67"}}, "run_times": ["a search for a fragment's poses with the learned potential PET-MAD (76 atoms): 496 s on 16 vCPUs (AMD EPYC).", "a search for a step's saddles with the learned potential PET-MAD (76 atoms): 1,075 s on 16 vCPUs (AMD EPYC).", "rev-vdW-DF2 search for a saddle and its ends in our DFT code, with the learned potential PET-MAD choosing the steps, 2 runs (76 atoms): 483 to 2,018 s each on 16 vCPUs (AMD EPYC, Intel Xeon).", "rev-vdW-DF2 relaxation of a slab in our DFT code (72 atoms): 34 s on 16 vCPUs (AMD EPYC).", "rev-vdW-DF2 single point on a slab in our DFT code, with a search for lower electronic states, 3 runs (72 to 76 atoms): 25 to 363 s each on 16 vCPUs (AMD EPYC).", "r²SCAN+rVV10 single point on a slab in our DFT code, with a search for lower electronic states, 2 runs (72 to 76 atoms): 122 to 177 s each on 16 vCPUs (AMD EPYC).", "optB88-vdW single point on a slab in our DFT code, with a search for lower electronic states, 2 runs (72 to 76 atoms): 38 to 118 s each on 16 vCPUs (AMD EPYC, Intel Xeon).", "RPBE single point on a slab in our DFT code, with a search for lower electronic states, 2 runs (72 to 76 atoms): 29 to 59 s each on 16 vCPUs (AMD EPYC).", "searches for saddles and their ends with a learned potential, and not DFT (76 atoms): 6 s on one shared H100.", "rev-vdW-DF2 force constants of an adsorbate by finite differences in our DFT code (76 atoms): 1,699 s on 16 vCPUs (Intel Xeon)."]}